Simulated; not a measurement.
{"formula": "TiRuO4", "space_group": "Cmmm", "property": "electric field gradients and quadrupole couplings", "method": {"name": "r²SCAN", "program": "dft", "known_error": "In our tests on 74 crystals, none a known magnet or with a U, 83 quadrupole couplings lay typically 10% from the measured ones, but small ones can be far off, and in four salts with nearly degenerate d orbitals Fe's Mössbauer splittings were mostly 1.6 to 3 times too large."}, "notes": ["The gradients are for atoms at rest. Vzz is the tensor's principal value of largest size. A coupling is the size of eQVzz/h, for the isotope's tabulated quadrupole moment Q (Stone, IAEA, INDC(NDS)-0833, 2021). A site's number counts its element's sites in the structure's order.", "The gradients are those of the magnetic state, whose order, uneven filling of the orbitals or slight distortion can give a site a gradient or an asymmetry that the structure's symmetry forbids. Where it makes a site's atoms differ, the largest is given. An NQR line leaves out the hyperfine field of that order, which would split it.", "The remaining notes are on the crystal's structure and ground state.", "Without a U, r²SCAN can turn an insulating oxide or halide with moments into a metal.", "r²SCAN can give a metal moments that are too large, or that the real one lacks, and can choose the wrong order."], "caution": "Some of these results are doubtful; see the notes after them.", "structure": {"cell": {"a": 6.427, "b": 6.457, "c": 3.051}, "sites": [["Ti", "2a", 0, 0, 0], ["Ru", "2c", 0.5, 0, 0.5], ["O", "4h", 0.1941, 0, 0.5], ["O", "4i", 0, 0.3041, 0]], "relaxed_in": "r²SCAN", "starting_structure": "a calculated one from the Alexandria database"}, "values": {"sites": {"Ti": {"Vzz_1e21_V_per_m2": 3.28, "asymmetry": 0.39, "Vzz_axis": "along a", "isotope": "49Ti", "quadrupole_coupling_size_MHz": 19.6, "highest_NQR_line_MHz": 4.14}, "Ru": {"Vzz_1e21_V_per_m2": 20.2, "asymmetry": 0.06, "isotope": "101Ru", "quadrupole_coupling_size_MHz": 224, "highest_NQR_line_MHz": 67.2}, "O1": {"Vzz_1e21_V_per_m2": 5.43, "asymmetry": 0.59, "isotope": "17O", "quadrupole_coupling_size_MHz": 3.36, "highest_NQR_line_MHz": 0.952}, "O2": {"Vzz_1e21_V_per_m2": -3.8, "asymmetry": 0.54, "isotope": "17O", "quadrupole_coupling_size_MHz": 2.35, "highest_NQR_line_MHz": 0.672}}}, "ground_state": {"method": "r²SCAN", "program": "dft", "energy_above_hull_meV_per_atom": 62, "magnetic_order": "antiferromagnetic"}, "notes_on_the_results": {"notes": ["At Ru, O1 and O2, a coarser mesh of k-points may change the gradient by up to a quarter, or by 0.04 × 10²¹ V/m² where it is small.", "The remaining notes are on the crystal's structure and ground state.", "Against the structure on which the magnetic orders were first compared, the lowest one's relaxation strains the crystal by up to 3.0%.", "The ground state leaves out spin–orbit coupling, which is strong on Ru, and can change or remove the moments, and with them the order and any gap."]}, "run_times": {"this_property": ["r²SCAN single point with electric field gradients, 2 runs (12 atoms, spin-polarised): 28 s (1,372 k-points) and 30 s (720 k-points) on 16 vCPUs."]}}